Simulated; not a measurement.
{"material": "amorphous Ge₁₈Si₁₃Ga₉Se₆₀", "family": "chalcogenide glasses", "design": {"Ge": 18, "As": 0, "Sb": 0, "Si": 13, "Ga": 9, "chalcogens": {"Se": 100}}, "nominal_atomic_percent": {"Ge": 18, "Si": 13, "Ga": 9, "Se": 60.0}, "method": "A learned potential (a NEP fitted to r²SCAN-D3) cooled 16 melts of about 400 atoms from 1400 K at 0.5 K/ps in LAMMPS. The melts were cooled under 0.1 GPa, which was then released. The densities and neighbours are the potential's, at 300 K, over the 16 that stayed amorphous. The mean coordination counts an atom's neighbours, which lie within 1.18 times the sum of the covalent radii. The neighbours are counted in the same way. The rest are means over small cells, which the potential quenched faster. r²SCAN-D3 in the DFT code relaxed the atoms without spin, in a cell whose volume the potential had set, and HSE06 was run on the result. A gap lies between a cell's highest filled and lowest empty levels at Γ. The gap without tail states leaves about four orbitals per hundred atoms out of each band. The formation energy is from the elements' crystals, with no correction. The quench is many orders of magnitude faster than any real melt's, and the glass has no hydrogen or pores, so a deposited film may be denser or lighter. This composition may crystallise or unmix when it is really melted. In tests r²SCAN-D3 lowered the potential's resting cells by 20 to 75 meV/atom, so the potential's structures are approximate.", "check_against_measurements": {"summary": "This method's density was compared with 44 bulk chalcogenide glasses. It was 5% low on average and 12% low at worst, and a change between any two was off by 4.4% (root mean square). Between like glasses of one series it did no better than keeping the volume of an atom constant. The error follows the composition, for a reason that is unchecked. Ge–As–Se glasses with at most 25% Ge and at least 60% Se were 6 to 10% too light and GeS₂ 12%, while selenides with 33 to 40% Ge were within 2%, glasses with Ga within about 3%, and tellurides 0 to 5% too light. The number density is the same quantity over the known mean mass, so it has the same errors. No deposited film was compared, and nor was any gap, formation energy or coordination number.", "properties": {"density": {"bar": "met", "least_change_taken_as_resolved": "13%"}, "number density": {"bar": "met", "least_change_taken_as_resolved": "13%"}}}, "density_g_per_cm3": {"mean": 4.05, "standard_error": 0.012}, "atoms_per_nm3": {"mean": 34.653, "standard_error": 0.107}, "mean_coordination": {"mean": 2.883, "standard_error": 0.005}, "formation_energy_ev_per_atom": {"mean": -0.349, "standard_error": 0.004}, "r2scan_gap_ev": {"mean": 1.18, "standard_error": 0.071}, "r2scan_gap_without_tail_states_ev": {"mean": 1.965, "standard_error": 0.031}, "hse06_gap_ev": {"mean": 1.614, "standard_error": 0.074}, "hse06_gap_without_tail_states_ev": {"mean": 2.47, "standard_error": 0.033}, "each_glass_density_g_per_cm3": [4.086, 4.111, 4.04, 4.112, 3.961, 3.986, 3.978, 4.059, 4.047, 4.08, 4.078, 3.987, 4.055, 4.106, 4.09, 4.024], "neighbours": {"Ga": {"Ga": {"number": 0.003, "distance_angstrom": 2.801}, "Ge": {"number": 0.062, "distance_angstrom": 2.52}, "Si": {"number": 0.002, "distance_angstrom": 2.426}, "Se": {"number": 3.938, "distance_angstrom": 2.451}}, "Ge": {"Ga": {"number": 0.031, "distance_angstrom": 2.52}, "Ge": {"number": 0.392, "distance_angstrom": 2.58}, "Si": {"number": 0.008, "distance_angstrom": 2.472}, "Se": {"number": 2.924, "distance_angstrom": 2.514}}, "Si": {"Ga": {"number": 0.001, "distance_angstrom": 2.426}, "Ge": {"number": 0.011, "distance_angstrom": 2.472}, "Si": {"number": 0.005, "distance_angstrom": 2.317}, "Se": {"number": 3.984, "distance_angstrom": 2.294}}, "Se": {"Ga": {"number": 0.591, "distance_angstrom": 2.451}, "Ge": {"number": 0.877, "distance_angstrom": 2.514}, "Si": {"number": 0.863, "distance_angstrom": 2.294}}}, "small_cells": {"asked": 6, "relaxed": 6, "with_hse06": 6, "whose_relaxation_ended_early": 0, "with_crystalline_order": 0}, "run_times": ["a learned potential's quench at 0.5 K/ps in LAMMPS, 4 melts to a run, 4 runs (400 atoms): 5,814 to 6,224 s each on 4 vCPUs (AMD EPYC).", "a learned potential's quench of 6 small cells in LAMMPS (80 atoms): 208 s on 4 vCPUs (AMD EPYC).", "r²SCAN-D3 relaxation, 6 runs (76 to 84 atoms): 89 to 560 s each on 16 vCPUs (Intel Xeon).", "r²SCAN-D3 single point, 6 runs (76 to 84 atoms): 13 to 26 s each on 16 vCPUs (Intel Xeon).", "HSE06 single point, 6 runs (76 to 84 atoms): 42 to 75 s each on 16 vCPUs (Intel Xeon)."]}